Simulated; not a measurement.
{"material": "A free film of polar orthorhombic (Pca2₁) Hf0.5Zr0.5O2 with (100) faces, 6 layers of cations thick, at its crystal's own lattice, with 2 × (HF taken up) on each face of the cell", "series": ["A free film of polar orthorhombic (Pca2₁) Hf0.5Zr0.5O2 with (100) faces, 6 layers of cations thick, at its crystal's own lattice, with both faces ended alike. What changes is the ending.", "A free film of a compound in the phase polar orthorhombic (Pca2₁) with (100) faces, 6 layers of cations thick, at its crystal's own lattice, with 2 × (HF taken up) on each face of the cell. What changes is the compound.", "A free film of Hf0.5Zr0.5O2 with faces that come from the fluorite cube's {100}, 6 layers of cations thick, at its crystal's own lattice, with 2 × (HF taken up) on each face of the cell. What changes is the phase and its face.", "A free film of polar orthorhombic (Pca2₁) Hf0.5Zr0.5O2 with (100) faces, 6 layers of cations thick, at its crystal's own lattice, with n × (HF taken up) on each face of the cell. What changes is the number n."], "method": "Plane-wave PAW DFT in VASP 6.6.1, with static nuclei and a 600 eV cutoff, on a neutral periodic film of Zr6Hf6O24F4H4 with 14 Å of vacuum and a dipole correction. It was cut from the crystal's r²SCAN+rVV10 structure (indexed on a cell of 5.248, 5.039 and 5.061 Å at 90.0°, 90.2° and 90.0°), with a face of 5.039 × 5.061 Å at 90.0°. Hf and Zr fill alternate planes, which cross the film. Energies are on a 2×2 k-mesh that is shifted off Γ. Levels are on a 2×2 one with Γ, which can miss a band's edge, and so are HSE06's energies, as differences from r²SCAN+rVV10's. One-shot HSE06 is HSE06's energy and levels on r²SCAN+rVV10's orbitals, without self-consistency. There is no vibrational energy, substrate or electrode. The learned potential PET-MAD, with an electrostatic term of ours, relaxed 966 arrangements of a face on 1 cut of the crystal, with the inside held, and then 48 whole films. With its steps, r²SCAN+rVV10 relaxed 3 structures, and this is the lowest that keeps the phase. The others ended +0.04 and +0.07 eV from it. No larger cell was searched, and no other phase unless the film fell into it. Every atom was free, with no symmetry. The other functionals' values are single points on that structure and on its crystal's. By our own marks, a film keeps its phase if at most a twentieth of its middle layers' bonds break, as few are new, and as vectors they lie within 0.35 Å of the crystal's on average. A bond that moves by over 1.2 Å counts as broken.", "known_errors": ["We have no measured energy for this sort of ending.", "The crystals' ionisation energies in HSE06, one-shot or self-consistent, against 9 from photoemission on oxides and GaN: 7% off on average (our mark is 10%), and 3 are too large in size; the changes between them are 71% off (mark 50%), and 24 of 27 go the right way. This missed our marks.", "A search with twice the effort, from another seed, found a lower form, by over 0.02 J/m², in 3 of 34 films with an ending or moved ions that keep their phase. The largest gain was 0.09 J/m², or 8% of their mean surface energy.", "The records give the forms so found, but a film with no such start may have missed as much.", "With hydrogen on the faces, the levels depend on which of several nearly tied arrangements is lowest. In 33 of our first 94 watered films with several forms, those within 0.1 eV of each other differed by over 0.5 eV in the vacuum's step, and by up to 1.9 eV, or 30% of an ionisation energy.", "In PBEsol, Quantum ESPRESSO's energies for each area differ from VASP's by 1.1% on average, in 82 of our bare films.", "On average over the 306 of our bare Hf0.5Zr0.5O2 films that had both, one-shot HSE06 differs from self-consistent HSE06 by 0.2% in the energy for each area, +0.05 eV (+0.6%) in the ionisation energy and +0.13 eV (+2.4%) in the gap."], "doubts": ["Some of these results are doubtful; see the notes after them."], "thickness_at_the_crystal's_density_nm": 1.57, "r²SCAN+rVV10_phase": "Of the 42 bonds that its middle has as cut, it has broken 0, and it has made 0 new. As vectors they lie 0.01 Å from the crystal's. The coordination there is 6.8. So it keeps its phase.", "energies": {"about": "The film's energy over that of its crystal and the gases, for the area of its two faces, so it's their mean. The cell takes up 4 HF, as free molecules at 0 K.", "surface_energy_J_per_m2": {"r²SCAN+rVV10": -0.834, "r²SCAN": -0.927, "PBEsol": -0.817, "LDA": -1.056, "one-shot HSE06": -0.802, "HSE06": -0.807}, "the_compound's_usual_phase": "monoclinic (P2₁/c)", "the_film's_energy_over_that_phase's_crystal_and_the_gases_meV_per_cation": {"r²SCAN+rVV10": -182.4, "r²SCAN": -191.2, "PBEsol": -161.5, "LDA": -236.8, "one-shot HSE06": -146.6, "HSE06": -147.5}, "its_own_crystal's_part_of_that_meV_per_cation": {"r²SCAN+rVV10": 38.7, "r²SCAN": 54.6, "PBEsol": 55.2, "LDA": 43.3, "one-shot HSE06": 66.1, "HSE06": 66.5}, "coverage": "7.84 × (HF taken up) per nm²", "energy_of_the_change_from_the_bare_film_eV": {"for": "each (HF taken up)", "r²SCAN+rVV10": -2.155, "r²SCAN": -2.012, "PBEsol": -1.879, "LDA": -2.29, "one-shot HSE06": -1.793, "HSE06": -1.795, "methods_agree_on_the_sign": "yes"}}, "r²SCAN+rVV10_stress": {"about": "The film's stress beyond its crystal's, as the mean of its two faces. It's positive where a face would shrink, and x is along the cell's first axis.", "surface_stress_N_per_m": {"xx": 0.07, "yy": -1.8, "xy": 0.54}}, "r²SCAN+rVV10_polarisation": {"the_crystal's_bound_charge_by_formal_charges": "0.04 e on each face of the cell (3 μC/cm²), positive on the top", "cations'_mean_shift_against_the_anions_along_x_y_and_the_normal_A": {"in_the_crystal": [0.0, -0.288, 0.015], "in_the_film's_middle": [0.001, -0.289, 0.006]}, "about_that_shift": "The film's is the crystal's, plus the mean change in each middle cation's offset from the centre of the 8 anions that are its nearest in the unstrained crystal.", "that_shift_in_the_middle_along_the_crystal's_as_percent_of_it": 100}, "levels_eV": {"the_top's_vacuum_over_the_bottom's": {"r²SCAN+rVV10": -0.18, "r²SCAN": -0.18, "PBEsol": -0.16, "LDA": -0.17, "HSE06": -0.2}, "about_the_edges": "Against the vacuum beside each face. The film's own edges are its last filled and first empty levels, wherever in the film they lie. The crystal's edges are those of the bulk, placed by the mean potential at the middle layers' cations, so they leave out surface states and confinement.", "the_film's_own_edges": {"r²SCAN+rVV10": {"top": {"ionisation_energy": 7.6, "electron_affinity": 3.1}, "bottom": {"ionisation_energy": 7.78, "electron_affinity": 3.28}, "gap": 4.5}, "one-shot HSE06": {"top": {"ionisation_energy": 8.36, "electron_affinity": 2.63}, "bottom": {"ionisation_energy": 8.54, "electron_affinity": 2.81}, "gap": 5.73}, "HSE06": {"top": {"ionisation_energy": 8.41, "electron_affinity": 2.76}, "bottom": {"ionisation_energy": 8.61, "electron_affinity": 2.97}, "gap": 5.64}}, "the_crystal's_edges": {"r²SCAN+rVV10": {"top": {"ionisation_energy": 7.5, "electron_affinity": 3.02}, "bottom": {"ionisation_energy": 7.68, "electron_affinity": 3.2}, "gap": 4.49}, "one-shot HSE06": {"top": {"ionisation_energy": 8.25, "electron_affinity": 2.54}, "bottom": {"ionisation_energy": 8.43, "electron_affinity": 2.72}, "gap": 5.71}, "HSE06": {"top": {"ionisation_energy": 8.3, "electron_affinity": 2.68}, "bottom": {"ionisation_energy": 8.5, "electron_affinity": 2.88}, "gap": 5.62}}, "change_in_the_crystal's_ionisation_energy_from_the_bare_film_as_the_faces'_mean": {"r²SCAN+rVV10": -0.29, "one-shot HSE06": -0.3, "HSE06": -0.23, "methods_agree_on_the_sign": "yes"}}, "r²SCAN+rVV10_structure": {"about": "Coordinations are Hoppe's effective ones, with their weighted bond lengths. An anion's charge is Bader's, with its hydrogens'. A face's anions are those down to 1.2 Å under its outer layer of cations.", "space_group_within_0.05_A": "P1", "its_cut_leaves_two_like_faces": true, "the_crystal": {"coordination": 6.8, "bond_A": 2.139, "bader_charge_e": 2.67, "anions": ["4 O on 3 cations at 2.11 Å, -1.33 e", "4 O on 4 cations at 2.18 Å, -1.34 e"]}, "layers_of_cations_from_the_top": {"coordination": [6.8, 6.8, 6.8, 6.8, 6.8, 6.7], "bond_A": [2.115, 2.14, 2.14, 2.14, 2.14, 2.113], "bader_charge_e": [2.72, 2.67, 2.67, 2.67, 2.67, 2.72]}, "spacings_between_them_A": [2.632, 2.623, 2.624, 2.624, 2.636], "their_changes_from_the_crystal's_percent": [0.3, 0.0, 0.0, 0.0, 0.5], "each_face's_anions_and_any_foreign_ones_inside": {"top": ["1 F on 1 cation at 1.98 Å, -0.74 e", "1 F on 2 cations at 2.12 Å, -0.78 e", "1 O on 3 cations at 2.13 Å, -1.34 e", "2 OH on 2 cations at 2.12 Å, -0.63 e"], "bottom": ["1 F on 1 cation at 1.98 Å, -0.73 e", "1 F on 2 cations at 2.14 Å, -0.78 e", "1 O on 3 cations at 2.13 Å, -1.33 e", "2 OH on 2 cations at 2.12 Å, -0.64 e"]}, "cell_A": [[5.039, 0.0, 0.0], [0.0, 5.061, 0.0], [0.0, 0.0, 31.0]], "fractional_positions": {"H": "0.4312 0.8462 0.7747; 0.7335 0.3314 0.7644; 0.7345 0.8458 0.2351; 0.4426 0.3531 0.2253", "F": "0.0607 0.1699 0.7726; 0.0914 0.5993 0.7302; 0.0874 0.1177 0.2694; 0.0669 0.6848 0.2259", "O": "0.5004 0.9360 0.7498; 0.6002 0.4360 0.7493; 0.9376 0.0822 0.6894; 0.4467 0.4719 0.6708; 0.4672 0.9748 0.6670; 0.9222 0.5816 0.6484; 0.0689 0.0859 0.6041; 0.5419 0.4698 0.5872; 0.5392 0.9733 0.5823; 0.0756 0.5842 0.5641; 0.9312 0.0878 0.5195; 0.4603 0.4717 0.5028; 0.4611 0.9752 0.4976; 0.9258 0.5861 0.4794; 0.0705 0.0897 0.4348; 0.5398 0.4734 0.4181; 0.5408 0.9769 0.4131; 0.0742 0.5880 0.3947; 0.9263 0.0917 0.3508; 0.4664 0.4778 0.3334; 0.4472 0.9815 0.3292; 0.9331 0.5894 0.3093; 0.6035 0.9490 0.2509; 0.5098 0.4465 0.2500", "Hf": "0.2736 0.2214 0.7195; 0.7329 0.2212 0.6326; 0.2697 0.2219 0.5477; 0.7317 0.2235 0.4631; 0.2693 0.2260 0.3787; 0.7255 0.2289 0.2961", "Zr": "0.7265 0.7206 0.7041; 0.2668 0.7214 0.6213; 0.7342 0.7224 0.5369; 0.2670 0.7243 0.4522; 0.7353 0.7273 0.3674; 0.2716 0.7296 0.2799"}}, "notes_on_the_results": {"doubts": ["The bare film that its change counts from is only metastable, 0.04 J/m² over one that has left the phase, in r²SCAN+rVV10."]}, "run_times": ["a crystal's r²SCAN+rVV10 relaxation in VASP, with steps from PET-MAD, 2 runs (12 atoms): 255 to 281 s each on 16 vCPUs (AMD EPYC, Intel Xeon).", "a search of the faces with the learned potential PET-MAD, 5 runs (36 to 44 atoms): 199 to 438 s each on 16 vCPUs (AMD EPYC, Intel Xeon).", "a film's r²SCAN+rVV10 relaxation in VASP, with steps from PET-MAD, 5 runs (36 to 44 atoms): 528 to 1,045 s each on 16 vCPUs (AMD EPYC, Intel Xeon).", "relaxations with the learned potential PET-MAD, 3 runs (36 to 44 atoms): 28 to 48 s each on 8 vCPUs (AMD EPYC, Intel Xeon).", "a film's single points in VASP, in r²SCAN+rVV10, r²SCAN, PBEsol and the LDA, with Bader's charges by critic2, 2 runs (36 to 44 atoms): 458 to 488 s each on 16 vCPUs (AMD EPYC, Intel Xeon).", "a film's one-shot HSE06 single point in VASP, after one in r²SCAN+rVV10, 2 runs (36 to 44 atoms): 352 to 457 s each on 16 vCPUs (AMD EPYC).", "a film's HSE06 single point in VASP, after one in r²SCAN+rVV10, 2 runs (36 to 44 atoms): 1,780 to 3,163 s each on 32 vCPUs (AMD EPYC, Intel Xeon).", "a crystal's single points in VASP, in r²SCAN+rVV10, r²SCAN, PBEsol and the LDA, with Bader's charges by critic2 (12 atoms): 170 s on 8 vCPUs (AMD EPYC).", "a crystal's one-shot HSE06 single point in VASP, after one in r²SCAN+rVV10, 3 runs (12 atoms): 130 to 210 s each on 8 vCPUs (AMD EPYC).", "a crystal's HSE06 single point in VASP, after one in r²SCAN+rVV10 (12 atoms): 836 s on 16 vCPUs (AMD EPYC).", "a crystal's single points in VASP, in r²SCAN+rVV10, r²SCAN, PBEsol and the LDA, with Bader's charges by critic2, 2 runs (12 atoms): 169 to 322 s each on 16 vCPUs (AMD EPYC).", "a crystal's HSE06 single point in VASP, after one in r²SCAN+rVV10, 2 runs (12 atoms): 929 to 1,161 s each on 32 vCPUs (AMD EPYC).", "a molecule's r²SCAN+rVV10 relaxation in VASP, and its single points in the other functionals (2 atoms): 496 s on 16 vCPUs (AMD EPYC)."]}